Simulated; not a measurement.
{"formula": "Al4CO4", "space_group": "Cmc2_1", "property": "point defect", "of": {"defect": "C vacancy"}, "method": {"name": "DD-RSH-CAM supercell at one k-point, with the atoms held where r²SCAN left them after a search in PBEsol, and corrected for its size", "program": "VASP 6.6.1, with our DFT code for the band gap and the permittivities, and pydefect 0.10.1 for the correction", "known_error": "Seven anion vacancies' levels were 0.2 eV from measured ones on average."}, "notes": ["Charges from +4 to −4 were calculated, in a supercell of 72 atoms whose images lie 10.3 Å apart. There, at one mean-value k-point, away from Γ, VASP relaxed 24 defect structures with PBEsol, and then, with r²SCAN, the best at each charge that the defect held. A relaxation stops, often at its first step in the second functional, once it is predicted to gain under 4 meV more in the first or 8 meV in the second, and that gain is counted. One that runs out of steps may have up to 50 meV left. The size correction (after Kumagai and Oba) uses a static permittivity of 5.7 to 6.3 by axis.", "In our tests on nine oxides of Zn, Cd or main-group metals, DD-RSH-CAM's gap was always wider than the measured one, by 0.7 eV on average. So this gap may be too wide, and levels may lie nearer one edge or both than is given.", "The remaining notes are on the crystal's structure and ground state.", "The gap in r²SCAN is typically 20 to 30% too narrow, by our tests."], "caution": "Some of these results are doubtful; see the notes after them.", "structure": {"cell": {"a": 5.738, "b": 8.539, "c": 9.095}, "sites": [["Al", "4a", 0, 0.0619, 0], ["Al", "4a", 0, 0.3986, 0.0804], ["Al", "8b", 0.2288, 0.3359, 0.7904], ["C", "4a", 0, 0.1952, 0.1747], ["O", "4a", 0, 0.1952, 0.8448], ["O", "4a", 0, 0.4418, 0.7008], ["O", "8b", 0.2449, 0.0652, 0.4661]], "relaxed_in": "r²SCAN", "starting_structure": "a measured one from the Crystallography Open Database"}, "values": {"host_band_gap_eV": 6.71, "stable_charges": [2, 1, 0, -1, -2], "further_charges_may_be_stable": true, "transition_levels": [{"charges": "+2/+1", "above_valence_band_eV": 3.45, "below_conduction_band_eV": 3.27}, {"charges": "+1/0", "above_valence_band_eV": 4.13, "below_conduction_band_eV": 2.59}, {"charges": "0/-1", "above_valence_band_eV": 5.59, "below_conduction_band_eV": 1.13}, {"charges": "-1/-2", "above_valence_band_eV": 6.27, "below_conduction_band_eV": 0.45}]}, "ground_state": {"method": "r²SCAN", "program": "our DFT code", "energy_above_hull_meV_per_atom": 0, "magnetic_order": "none"}, "notes_on_the_results": {"notes": ["VASP then ran DD-RSH-CAM on seven of the defect's structures and on the perfect cell, with the atoms held. Those are the states that were stable in r²SCAN or might become so, and the hybrid hasn't tested any other charge. The valence-band top is the perfect cell's highest level, moved by r²SCAN's step from its k-point to the true top, and the gap of 6.7 eV is DD-RSH-CAM's by our DFT code. DD-RSH-CAM's share of exact exchange falls from 100% at short range to 32% at long range, which is the inverse of the crystal's electronic permittivity, and is half way between at 0.4 Å.", "As the Fermi level rises through the gap, the defect's charge goes from +2 to +1, then 0, then −1, then −2. (+2/+1) lies 3.45 eV above the valence-band top and 3.27 eV below the conduction-band bottom. (+1/0) lies 4.13 eV above the valence-band top and 2.59 eV below the conduction-band bottom. (0/−1) lies 5.59 eV above the valence-band top and 1.13 eV below the conduction-band bottom. (−1/−2) lies 6.27 eV above the valence-band top and 0.45 eV below the conduction-band bottom.", "Counting from the valence-band top, the study from r²SCAN's energies, in HSE06's gap of 5.2 eV, has (+2/+1) at 2.32 eV; (+1/0) at 3.21 eV; (0/−1) at 4.38 eV. That puts (+2/+1) 2.87 eV, (+1/0) 1.98 eV and (0/−1) 0.80 eV below HSE06's conduction-band bottom.", "At a charge of +2, its 4 nearest Al (at first 1.90 to 1.96 Å away) move by up to 0.4 Å outwards. At a charge of +1, with one unpaired electron and 62% of the atoms' spin on three Al and one O, its 4 nearest Al (at first 1.90 to 1.96 Å away) move by up to 0.2 Å outwards. At a charge of 0, its 4 nearest Al (at first 1.90 to 1.96 Å away) move by under 0.05 Å on average. At a charge of −1, with one unpaired electron and 45% of the atoms' spin on two Al, its 4 nearest Al (at first 1.90 to 1.96 Å away) move about 0.1 Å inwards. At a charge of −2, its 4 nearest Al (at first 1.90 to 1.96 Å away) move by up to 0.3 Å inwards.", "The study in r²SCAN has these doubts, which the hybrid hasn't tested. With the Fermi level at the valence-band top, O on C's site and a distant vacancy of O together cost 4.5 eV less, so there this vacancy may turn into such a pair."]}, "run_times": {"this_property": ["Our DFT code, r²SCAN DFPT permittivity and Born charges with their ground state (18 atoms, 48 k-points, further k-points of its own for the field's response): 12 s on 16 vCPUs (AMD EPYC).", "Our DFT code, RPA@r²SCAN dielectric matrix at one q-point with its ground state (18 atoms, 3 k-points, 929 empty bands, 150 eV screening cutoff): 20 s on 16 vCPUs (AMD EPYC).", "Our DFT code, DD-RSH-CAM single point (18 atoms, 32 k-points): 37 s on 16 vCPUs (AMD EPYC).", "Our DFT code, DD-RSH-CAM's screened stand-in single point with band energies (18 atoms, 32 k-points, bands at 2 k-points): 44 s on 16 vCPUs (AMD EPYC).", "Our DFT code, r²SCAN single point (18 atoms, 48 k-points): 21 s on 4 vCPUs (Intel Xeon).", "Our DFT code, HSE06 single point with band energies (18 atoms, 32 k-points, bands at 2 k-points): 55 s on 16 vCPUs (Intel Xeon).", "Our DFT code, r²SCAN single point with band energies (18 atoms, 108 k-points, bands at 4 k-points): 9 s on 4 vCPUs (AMD EPYC).", "Our DFT code, r²SCAN DFPT Γ-point phonons, permittivity and Born charges with their ground state (18 atoms, 48 k-points, further k-points of its own for the field's response): 18 s on 16 vCPUs (AMD EPYC).", "pydefect, finite-size charge corrections, 33 runs: 2 to 4 s each on 4 vCPUs, summing to 81 s.", "Its runs, timed or not, include those on the perfect crystal, and the semilocal search for the defect's structures."]}}